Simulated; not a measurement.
{"formula": "Na2CuH3", "space_group": "Cmce", "property": "point defect", "of": {"defect": "Ca on Na's site", "site": ["Na", "8f", 0, 0.1508, 0.5708]}, "method": {"name": "DD-RSH-CAM supercell at one k-point, with the atoms held where r²SCAN left them after a search in PBEsol, and corrected for its size", "program": "VASP 6.6.1, with our DFT code for the band gap and the permittivities, and pydefect 0.10.1 for the correction", "known_error": "Seventeen donors' levels were 0.19 eV from measured ones on average, but the six deeper than 0.1 eV were 0.4 off and the worst 1.7."}, "notes": ["This Ca has its usual valence at a charge of +1, so at −1 the last electrons may be trapped on the host's atoms beside it. Only the nearest neighbours are listed, so longer bonds may be left out.", "The remaining notes are on the crystal's structure and ground state.", "The gap in r²SCAN is typically 20 to 30% too narrow, by our tests."], "caution": "Some of these results are doubtful; see the notes after them.", "structure": {"cell": {"a": 5.058, "b": 9.865, "c": 11.423}, "sites": [["Na", "8f", 0, 0.0472, 0.1527], ["Na", "8f", 0, 0.1508, 0.5708], ["Cu", "8f", 0, 0.2462, 0.3298], ["H", "8e", 0.25, 0.303, 0.25], ["H", "8f", 0, 0.0868, 0.366], ["H", "8f", 0, 0.1553, 0.9456]], "relaxed_in": "r²SCAN", "starting_structure": "a guess, made by putting other elements into another crystal's structure, and relaxing or resizing it with learned potentials"}, "values": {"host_band_gap_eV": 4.8, "stable_charges": [1, -1], "transition_levels": [{"charges": "+1/-1", "above_valence_band_eV": 3.73, "below_conduction_band_eV": 1.07}]}, "ground_state": {"method": "r²SCAN", "program": "our DFT code", "energy_above_hull_meV_per_atom": 0, "magnetic_order": "none"}, "notes_on_the_results": {"notes": ["Charges from +1 to −3 were calculated, in a supercell of 96 atoms whose images lie 10.1 Å apart. There, at one mean-value k-point, away from Γ, VASP relaxed 23 defect structures with PBEsol, and then, with r²SCAN, the best at each charge that the defect held. A relaxation stops, often at its first step in the second functional, once it is predicted to gain under 4 meV more in the first or 8 meV in the second, and that gain is counted. One that runs out of steps may have up to 50 meV left. The size correction (after Kumagai and Oba) uses a static permittivity of 9.9 to 12.4 by axis. Of two sites it is on the one that is lowest at a charge of +1, by 0.07 eV in PBEsol. Its other charges were started only there, and on another site its levels may differ.", "VASP then ran DD-RSH-CAM on four of the defect's structures and on the perfect cell, with the atoms held. Those are the states that were stable in r²SCAN or might become so, and the hybrid hasn't tested any other charge. The valence-band top is the perfect cell's highest level, moved by r²SCAN's step from its k-point to the true top, and the gap of 4.8 eV is DD-RSH-CAM's by our DFT code. DD-RSH-CAM's share of exact exchange falls from 100% at short range to 24% at long range, which is the inverse of the crystal's electronic permittivity, and is half way between at 0.4 Å. In our tests DD-RSH-CAM gives Cu₂O its measured gap, but makes those of CuCl, CuBr and CuI 0.5 to 0.8 eV too wide.", "As the Fermi level rises through the gap, the defect's charge goes from +1 to −1. (+1/−1) lies 3.73 eV above the valence-band top and 1.07 eV below the conduction-band bottom. It takes more than one electron at once (negative U), and there the charge 0 lies 0.16 eV higher.", "Counting from the valence-band top, the study from r²SCAN's energies, in HSE06's gap of 3.6 eV, has (+1/0) at 2.65 eV; (0/−1) unsettled at 3.12 eV. That puts (+1/0) 1.00 eV below HSE06's conduction-band bottom. That study's energy at a charge of 0 isn't plain r²SCAN's, whose self-interaction tends to spread a carrier. The trapped electron's energy is taken from its orbital, as calculated in the same structure without that carrier. Not all of that study's levels are settled.", "At a charge of +1, it has 7 H at 2.35 to 2.40 Å and 1 Cu at 2.94 Å, where Na had 7 H at 2.39 to 2.54 Å and 1 Cu at 2.91 Å. At a charge of −1, it has 7 H at 2.23 to 2.48 Å and 2 Cu at 2.69 to 3.01 Å, where Na had 7 H at 2.39 to 2.54 Å and 1 Cu at 2.91 Å, and one H atom has moved 2.3 Å off its site.", "With self-interaction taken out, the study in r²SCAN traps an electron 1.00 eV from the conduction-band bottom, at a charge of 0. Methods can differ by half an eV or more on such a carrier, even on one structure.", "The remaining notes are on the crystal's structure and ground state.", "Learned potentials relaxed some other structures of this formula and put them higher, and DFT didn't calculate them, so one may still be lower."]}, "run_times": {"this_property": ["Our DFT code, r²SCAN DFPT permittivity and Born charges with their ground state (24 atoms, 81 k-points, further k-points of its own for the field's response): 13 s on 16 vCPUs (AMD EPYC).", "Our DFT code, RPA@r²SCAN dielectric matrix at one q-point with its ground state (24 atoms, 3 k-points, 1,189 empty bands, 150 eV screening cutoff): 15 s on 16 vCPUs (AMD EPYC).", "Our DFT code, DD-RSH-CAM single point (24 atoms, 30 k-points): 55 s on 16 vCPUs (Intel Xeon).", "Our DFT code, DD-RSH-CAM's screened stand-in single point with band energies (24 atoms, 30 k-points, bands at 2 k-points): 68 s on 16 vCPUs (Intel Xeon).", "Our DFT code, r²SCAN single point (24 atoms, 30 k-points): 9 s on 4 vCPUs (Intel Xeon).", "Our DFT code, HSE06 single point with band energies (24 atoms, 30 k-points, bands at 2 k-points): 54 s on 16 vCPUs (AMD EPYC).", "Our DFT code, r²SCAN single point with band energies (24 atoms, 108 k-points, bands at 4 k-points): 18 s on 4 vCPUs (Intel Xeon).", "Our DFT code, r²SCAN DFPT Γ-point phonons, permittivity and Born charges with their ground state (24 atoms, 81 k-points, further k-points of its own for the field's response): 84 s on 16 vCPUs (Intel Xeon).", "pydefect, finite-size charge corrections, 33 runs: 2 to 4 s each on 4 vCPUs (AMD EPYC), summing to 74 s.", "Its runs, timed or not, include those on the perfect crystal, and the semilocal search for the defect's structures."]}}